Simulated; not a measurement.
{"formula": "MoFeB2", "space_group": "Amm2", "property": "relaxed structure and formation energy", "method": {"name": "r²SCAN", "program": "dft", "known_error": "On magnetic metals in our tests, it missed measured formation enthalpies by 0.08 eV per atom and volumes by 2% on average. Its competing phases and elements may have used any of our builds. Put on one zero, their energies agreed within 0.13 meV per atom in nine of ten, but about one magnetic run in fifty ended in another state."}, "notes": ["A learned potential took the relaxation's first steps, and DFT finished it. No distortion of lower symmetry was looked for, except any that an order of spins or orbitals brings, so the crystal may be unstable against one.", "The hull is built from a list of measured and predicted phases of these elements, in the same method. Most of those were relaxed by a learned potential and then loosely by DFT, which in a few left the potential's cell as it was.", "In our tests the cohesive energies of 22 transition metals missed by 0.4 eV per atom on average, and a compound carries its elements' errors in proportion.", "The states at the Fermi level are averaged over about 0.1 eV.", "A label such as B1 counts that element's sites, in the structure's order.", "The formation energy is relative to bcc Mo, ferromagnetic bcc Fe and α-rhombohedral B.", "Our list of phases has no other structure of this formula, so none was compared.", "r²SCAN puts the magnetic metals Cr, Fe and Co too low in energy beside many of their compounds, so one that has been made can seem unstable, most of all where that element is among its competing phases. In our tests, the formation energies of CoSb, Co₂P, Zr₂Co, HfCo₂, FeGe, FeSi and Cr₃Si lay about 0.1 to 0.2 eV per atom above measured ones, but those of Pt's alloys with Cr or Fe (CrPt₃, FePt, FePt₃ and Fe₃Pt) lay about as far below.", "r²SCAN can give a metal moments that are too large, or that the real one lacks, and can choose the wrong order."], "structure": {"cell": {"a": 3.028, "b": 3.093, "c": 8.01}, "sites": [["Mo", "2a", 0, 0, 0], ["Fe", "2b", 0.5, 0, 0.2861], ["B", "2a", 0, 0, 0.7139], ["B", "2b", 0.5, 0, 0.5868]], "relaxed_in": "r²SCAN", "before_relaxation": {"source": "a calculated one from the Alexandria database", "space_group": "Amm2", "cell": {"a": 3.009, "b": 3.08, "c": 8.118}, "sites": [["Mo", "2a", 0, 0, 0], ["Fe", "2b", 0.5, 0, 0.2835], ["B", "2a", 0, 0, 0.7147], ["B", "2b", 0.5, 0, 0.5897]]}}, "values": {"formation_energy_eV_per_atom": -0.345, "energy_above_hull_meV_per_atom": 50, "cohesive_energy_eV_per_atom": 6.01, "band_gap_eV": 0.0, "states_at_fermi_level_per_eV_per_atom": 0.4, "unenhanced_sommerfeld_coefficient_mJ_per_K2_per_mol_of_atoms": 0.94, "density_g_per_cm3": 7.68, "volume_Å3_per_atom": 9.38, "magnetic_order": "ferromagnetic", "kind_of_order_is_decided_in_this_method": true, "net_moment_μB_per_formula_unit": 2.38, "dimensions_of_bonding": 3, "is_polar": true, "nearest_neighbours_Å": {"B–B": 1.82, "Fe–B": 2.22, "Mo–B": 2.27}, "neighbours": {"Mo": "7 B (4 at 2.27, 1 at 2.29 and 2 at 2.31 Å), 6 Fe (2 at 2.75 and 4 at 2.76 Å) and 4 Mo (2 at 3.03 and 2 at 3.09 Å)", "Fe": "7 B (2 at 2.22, 4 at 2.24 and 1 at 2.41 Å) and 6 Mo (2 at 2.75 and 4 at 2.76 Å)", "B1": "2 B at 1.82 Å (112° apart), 4 Fe at 2.24 Å and 3 Mo (1 at 2.29 and 2 at 2.31 Å)", "B2": "2 B at 1.82 Å (112° apart), 3 Fe (2 at 2.22 and 1 at 2.41 Å) and 4 Mo at 2.27 Å"}, "shortest_distances_of_other_pairs_Å": {"Fe–Fe": 3.03}, "lowest_mixture_of_other_formulas": [{"formula": "FeB", "space_group": "Cmcm", "share_of_atoms": 0.5, "formation_energy_eV_per_atom": -0.265, "structure_is_from": "the Materials Project"}, {"formula": "MoB", "space_group": "I4_1/amd", "share_of_atoms": 0.5, "formation_energy_eV_per_atom": -0.525, "structure_is_from": "the Materials Project"}], "energy_above_that_mixture_meV_per_atom": 50}, "run_times": {"relaxation_and_ground_state": ["The learned potential PET-OMat, first guess at the structure, which DFT may not use (4 atoms): 11 s on 4 vCPUs (AMD EPYC).", "r²SCAN single point, 15 runs: from 5 s (4 atoms, 864 k-points, light settings) to 18 s (8 atoms, 432 k-points, spin-polarised, light settings) on 4 vCPUs (AMD EPYC), summing to 2.9 min.", "r²SCAN single point, 4 runs (spin-polarised): from 9 s (16 atoms, 240 k-points, light settings) to 29 s (16 atoms, 1,350 k-points) on 16 vCPUs (AMD EPYC), summing to 68 s.", "r²SCAN relaxation, 5 runs (spin-polarised): from 10 s (4 atoms, 972 k-points, 7 steps) to 27 s (4 atoms, 5,400 k-points, 6 steps) on 16 vCPUs (AMD EPYC), summing to 86 s.", "r²SCAN single point with band energies (4 atoms, 5,400 k-points, bands at 830 k-points, spin-polarised): 20 s on 16 vCPUs (AMD EPYC).", "Together these used 59 vCPU-minutes."]}}